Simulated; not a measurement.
{"material": "amorphous MgO on InGaSb₂", "family": "amorphous insulators on silicon, germanium and other cubic channels", "design": {"channel": "InGaSb2", "host": "Mg", "guest": null, "share": 0.5, "nitrogen": 0}, "what": "one periodic stack of amorphous MgO and InGaSb₂(001), with two interfaces", "formula": "Ga24In24Mg107O119Sb40", "method": "A stack is periodic, with two abrupt interfaces on InGaSb₂(001), and has no native oxide, interlayer, hydrogen or fixed charge. Both of the channel's faces end in Ga and In. The insulator has just enough extra anions to take the electrons of the faces' cut bonds. The channel is an unstrained, ordered cell of eight atoms, and not a random alloy. The insulator was melted and quenched between the faces by the learned potential PET-MAD, with every mass set to 25 u, under restraints that keep the channel whole, its back bonds free of anions, the anions apart and the film unpolarised. Then r²SCAN relaxed it for up to about eight steps at one k-point, with the channel's inner planes held, and lined up the two sides by the potentials at their atoms. The insulator's edges are medians over 6 cells of the glass alone, which PET-MAD quenched and r²SCAN relaxed. They are from PBE0 with 1/ε∞ of exact exchange, in one snapshot of PET-MAD's zero-point and 300 K vibrations. The channel's edges are HSE06's at r²SCAN's lattice, with the valence edge raised as spin–orbit coupling raises r²SCAN's. The code is our DFT code, but for the channel's lattice and spin–orbit shift and the glass's ε∞, which are VASP's.", "check_against_measurements": {"summary": "This method failed its check, against internal photoemission from one group on 12 channels and photoemission from seven groups on silicon. Between channels, a change in the insulator's conduction edge over the channel's valence edge was 0.68 eV off (root mean square), where 0.5 was allowed and predicting no change gives 0.70. A change of insulator was 0.69 eV off for electrons, against 0.64, and 0.87 for holes, against 0.92. Without silica, both were about twice as far off as predicting no change. Against internal photoemission, the conduction edges of insulators other than silica lay 0.5 eV too low on silicon, on average, and 0.5 eV too high on germanium. Barriers for holes were 0.7 eV too high on average, and Al₂O₃'s and HfO₂'s on silicon 0.9 to 2.3 eV too high. Nine of the alloy channels weren't compared, SiGe among them. The channel's gap, which the barrier for electrons subtracts, is unchecked, as are the density, the permittivity and the bonds.", "properties": {}}, "caveats": ["The potential feels no long-range field, and it sets where the ions near the interface end up, and so the interface's dipole. Melting eight pairs again in r²SCAN moved their mean barriers by up to 0.7 eV, and the standard errors leave that out.", "A stack has a gap if r²SCAN gives it over 0.3 eV at its one k-point. The others are averaged in, and the mean is unsound if they are the majority.", "By our own rule, a cell is partly crystallised if its cations' strongest Bragg peak is over half a perfect crystal's. Glassy ones have 0.15 to 0.4 of it, and some lie between.", "The hybrid's gaps of these glasses can miss those of real films by about 2 eV either way. Silica's is 9.9 eV against a measured 8.9 (Afanas'ev and Stesmans, 2000)."], "caution": "Some of these results are doubtful; see the notes after them.", "this_stack": {"electron_barrier_ev": 2.633, "hole_barrier_ev": 2.907, "r2scan_gap_at_one_k_point_ev": 0.924}, "mean_of_all_stacks": {"electron_barrier_ev": 2.427, "hole_barrier_ev": 3.113, "percent_with_a_gap": 90.0}, "partly_crystallised": false, "strongest_bragg_peak_of_the_cations": 0.145, "mean_atom_of_the_channel_faces": {"bonds_to_insulator_anions": 1.938, "bonds_to_insulator_cations": 0.5, "bonds_along_the_face": 0.0, "share_with_under_four_bonds": 0.125}, "largest_force_left_ev_angstrom": 0.053, "quench_ps": 14.1, "structure_from_learned_potential": {"lattice_angstrom": [[12.697, 0.0, 0.0], [0.0, 12.697, 0.0], [0.0, 0.0, 35.423]], "sites_fractional": [["Ga", 0.9975, 0.9918, 0.4434], ["In", 0.2748, 0.325, 0.4399], ["Ga", 0.994, 0.4717, 0.4406], ["In", 0.2006, 0.672, 0.4569], ["Ga", 0.4818, 0.0229, 0.452], ["In", 0.7797, 0.2938, 0.4492], ["Ga", 0.4816, 0.5117, 0.4597], ["In", 0.7952, 0.7902, 0.4505], ["Sb", 0.1124, 0.3776, 0.3912], ["Sb", 0.3771, 0.1448, 0.4046], ["Sb", 0.1205, 0.8529, 0.4067], ["Sb", 0.382, 0.6328, 0.4088], ["Sb", 0.61, 0.3873, 0.4094], ["Sb", 0.8781, 0.129, 0.4051], ["Sb", 0.6104, 0.8787, 0.4103], ["Sb", 0.8828, 0.6272, 0.4048], ["Ga", 0.9924, 0.239, 0.356], ["In", 0.2492, 0.9973, 0.3614], ["Ga", 0.9991, 0.7467, 0.3585], ["In", 0.2609, 0.5117, 0.357], ["Ga", 0.5068, 0.2556, 0.3598], ["In", 0.743, 0.9961, 0.3609], ["Ga", 0.5063, 0.7554, 0.3607], ["In", 0.7461, 0.5009, 0.3603], ["Sb", 0.1164, 0.125, 0.3136], ["Sb", 0.3836, 0.375, 0.3136], ["Sb", 0.1164, 0.625, 0.3136], ["Sb", 0.3836, 0.875, 0.3136], ["Sb", 0.6164, 0.125, 0.3136], ["Sb", 0.8836, 0.375, 0.3136], ["Sb", 0.6164, 0.625, 0.3136], ["Sb", 0.8836, 0.875, 0.3136], ["Ga", 0.0, 0.0, 0.2688], ["In", 0.25, 0.25, 0.2688], ["Ga", 0.0, 0.5, 0.2688], ["In", 0.25, 0.75, 0.2688], ["Ga", 0.5, 0.0, 0.2688], ["In", 0.75, 0.25, 0.2688], ["Ga", 0.5, 0.5, 0.2688], ["In", 0.75, 0.75, 0.2688], ["Sb", 0.1164, 0.375, 0.224], ["Sb", 0.3836, 0.125, 0.224], ["Sb", 0.1164, 0.875, 0.224], ["Sb", 0.3836, 0.625, 0.224], ["Sb", 0.6164, 0.375, 0.224], ["Sb", 0.8836, 0.125, 0.224], ["Sb", 0.6164, 0.875, 0.224], ["Sb", 0.8836, 0.625, 0.224], ["Ga", 0.0, 0.25, 0.1792], ["In", 0.25, 0.0, 0.1792], ["Ga", 0.0, 0.75, 0.1792], ["In", 0.25, 0.5, 0.1792], ["Ga", 0.5, 0.25, 0.1792], ["In", 0.75, 0.0, 0.1792], ["Ga", 0.5, 0.75, 0.1792], ["In", 0.75, 0.5, 0.1792], ["Sb", 0.1164, 0.125, 0.1344], ["Sb", 0.3836, 0.375, 0.1344], ["Sb", 0.1164, 0.625, 0.1344], ["Sb", 0.3836, 0.875, 0.1344], ["Sb", 0.6164, 0.125, 0.1344], ["Sb", 0.8836, 0.375, 0.1344], ["Sb", 0.6164, 0.625, 0.1344], ["Sb", 0.8836, 0.875, 0.1344], ["Ga", 0.9951, 0.0029, 0.0915], ["In", 0.2532, 0.2492, 0.0895], ["Ga", 0.0045, 0.497, 0.0881], ["In", 0.2502, 0.748, 0.0885], ["Ga", 0.5023, 0.9953, 0.0899], ["In", 0.7543, 0.2491, 0.0879], ["Ga", 0.5063, 0.4972, 0.0905], ["In", 0.7536, 0.7495, 0.0875], ["Sb", 0.1355, 0.3834, 0.0444], ["Sb", 0.3898, 0.1214, 0.0469], ["Sb", 0.121, 0.8912, 0.0488], ["Sb", 0.3883, 0.6151, 0.0454], ["Sb", 0.6362, 0.3927, 0.0452], ["Sb", 0.8866, 0.1219, 0.0435], ["Sb", 0.6243, 0.8852, 0.0429], ["Sb", 0.9052, 0.6434, 0.044], ["Ga", 0.0563, 0.2108, 0.0087], ["In", 0.2113, 0.0534, 0.0037], ["Ga", 0.97, 0.8292, 0.0027], ["In", 0.3051, 0.4713, 0.9915], ["Ga", 0.516, 0.2521, 0.0101], ["In", 0.7428, 0.0186, 0.9905], ["Ga", 0.5289, 0.7246, 0.0061], ["In", 0.7706, 0.5304, 0.9973], ["Mg", 0.6535, 0.5189, 0.8786], ["O", 0.9084, 0.3247, 0.751], ["O", 0.5428, 0.9878, 0.7907], ["Mg", 0.4151, 0.2662, 0.7819], ["O", 0.1846, 0.0446, 0.6081], ["Mg", 0.8386, 0.6531, 0.7048], ["O", 0.2308, 0.7263, 0.9212], ["Mg", 0.3173, 0.9294, 0.8637], ["O", 0.7415, 0.2672, 0.5059], ["Mg", 0.5072, 0.9713, 0.5984], ["Mg", 0.9343, 0.935, 0.5965], ["Mg", 0.5122, 0.362, 0.8885], ["Mg", 0.8941, 0.8764, 0.931], ["O", 0.7697, 0.7231, 0.6599], ["Mg", 0.3324, 0.7458, 0.8282], ["O", 0.3023, 0.4027, 0.554], ["Mg", 0.8723, 0.7936, 0.7693], ["Mg", 0.7739, 0.3075, 0.6174], ["Mg", 0.8918, 0.0888, 0.5397], ["Mg", 0.6156, 0.9681, 0.5212], ["O", 0.3709, 0.1995, 0.5951], ["Mg", 0.0063, 0.5791, 0.5165], ["O", 0.8104, 0.993, 0.6801], ["Mg", 0.1678, 0.8397, 0.7903], ["Mg", 0.3801, 0.7069, 0.9232], ["O", 0.1699, 0.7223, 0.8279], ["O", 0.7404, 0.8774, 0.761], ["O", 0.8028, 0.51, 0.8764], ["Mg", 0.4646, 0.4269, 0.5324], ["Mg", 0.3831, 0.4742, 0.8398], ["O", 0.5147, 0.3937, 0.5834], ["Mg", 0.2493, 0.7785, 0.6484], ["Mg", 0.3119, 0.071, 0.6437], ["Mg", 0.8386, 0.8913, 0.5279], ["Mg", 0.6183, 0.1134, 0.8088], ["O", 0.6315, 0.6313, 0.9811], ["O", 0.6699, 0.3504, 0.7207], ["Mg", 0.7172, 0.7872, 0.6089], ["Mg", 0.0608, 0.378, 0.7429], ["Mg", 0.0094, 0.9889, 0.7805], ["O", 0.5385, 0.8336, 0.5276], ["O", 0.5836, 0.6455, 0.902], ["Mg", 0.8889, 0.1232, 0.659], ["Mg", 0.8064, 0.8057, 0.8637], ["O", 0.0088, 0.6329, 0.876], ["Mg", 0.8181, 0.348, 0.7071], ["O", 0.2065, 0.8739, 0.5243], ["Mg", 0.2448, 0.936, 0.7229], ["Mg", 0.2973, 0.2326, 0.8668], ["Mg", 0.2543, 0.0637, 0.9149], ["O", 0.001, 0.8718, 0.642], ["O", 0.2105, 0.7887, 0.7405], ["Mg", 0.8786, 0.3301, 0.5228], ["Mg", 0.9951, 0.7579, 0.8381], ["Mg", 0.3187, 0.2814, 0.5187], ["Mg", 0.1771, 0.4171, 0.5903], ["Mg", 0.6149, 0.7019, 0.5258], ["Mg", 0.5218, 0.3987, 0.7102], ["O", 0.1887, 0.3179, 0.4902], ["O", 0.3615, 0.6064, 0.8056], ["O", 0.8582, 0.2527, 0.828], ["O", 0.4903, 0.7066, 0.7356], ["O", 0.3349, 0.5541, 0.7084], ["Mg", 0.2683, 0.4811, 0.91], ["O", 0.0085, 0.3818, 0.902], ["Mg", 0.3343, 0.7098, 0.7243], ["Mg", 0.0473, 0.8746, 0.5108], ["O", 0.9354, 0.7634, 0.7174], ["O", 0.6307, 0.1876, 0.987], ["Mg", 0.3868, 0.9978, 0.7845], ["O", 0.3633, 0.0789, 0.8743], ["Mg", 0.2334, 0.0085, 0.4965], ["Mg", 0.7384, 0.6299, 0.8008], ["Mg", 0.6359, 0.7714, 0.7298], ["O", 0.5852, 0.8854, 0.699], ["Mg", 0.2752, 0.1958, 0.7329], ["O", 0.9751, 0.963, 0.5454], ["Mg", 0.5424, 0.172, 0.6584], ["Mg", 0.5729, 0.4234, 0.6325], ["Mg", 0.044, 0.4821, 0.8626], ["Mg", 0.2229, 0.9198, 0.5793], ["O", 0.3841, 0.5518, 0.9416], ["O", 0.1824, 0.4419, 0.9532], ["O", 0.4859, 0.3201, 0.6603], ["O", 0.9394, 0.8811, 0.8746], ["O", 0.5566, 0.0803, 0.5588], ["O", 0.091, 0.4921, 0.5528], ["Mg", 0.4408, 0.9266, 0.9541], ["Mg", 0.1734, 0.1322, 0.798], ["Mg", 0.4372, 0.8963, 0.681], ["Mg", 0.2022, 0.5808, 0.8069], ["Mg", 0.841, 0.696, 0.5494], ["O", 0.5818, 0.5287, 0.6752], ["Mg", 0.1056, 0.1901, 0.5025], ["Mg", 0.529, 0.2319, 0.5793], ["Mg", 0.5438, 0.9955, 0.7344], ["O", 0.1802, 0.7744, 0.5982], ["O", 0.7562, 0.0174, 0.5371], ["O", 0.1149, 0.2774, 0.6038], ["Mg", 0.8687, 0.1882, 0.7774], ["Mg", 0.787, 0.0128, 0.7366], ["Mg", 0.1041, 0.9911, 0.6509], ["O", 0.2405, 0.93, 0.6683], ["O", 0.0234, 0.3988, 0.8176], ["Mg", 0.6805, 0.987, 0.8972], ["O", 0.6686, 0.8693, 0.8611], ["Mg", 0.6422, 0.8705, 0.8049], ["Mg", 0.0352, 0.0062, 0.8698], ["O", 0.9072, 0.39, 0.4705], ["O", 0.3842, 0.7519, 0.6709], ["O", 0.5634, 0.2508, 0.7901], ["O", 0.2588, 0.1922, 0.6775], ["O", 0.2397, 0.2105, 0.9221], ["Mg", 0.6088, 0.1883, 0.5078], ["Mg", 0.8748, 0.8497, 0.674], ["O", 0.8379, 0.8719, 0.9892], ["Mg", 0.3693, 0.2797, 0.9372], ["Mg", 0.8942, 0.1609, 0.9341], ["Mg", 0.6891, 0.5044, 0.7369], ["Mg", 0.6034, 0.4017, 0.7984], ["O", 0.0009, 0.259, 0.9638], ["O", 0.3743, 0.4193, 0.4772], ["Mg", 0.6681, 0.7256, 0.9375], ["O", 0.8721, 0.2863, 0.6602], ["Mg", 0.503, 0.6234, 0.7805], ["Mg", 0.093, 0.2526, 0.9157], ["O", 0.8797, 0.3492, 0.5788], ["O", 0.8017, 0.0242, 0.9338], ["Mg", 0.5074, 0.0997, 0.8925], ["Mg", 0.9547, 0.4535, 0.663], ["Mg", 0.0265, 0.4225, 0.9556], ["Mg", 0.8815, 0.6136, 0.9061], ["Mg", 0.6443, 0.2716, 0.9404], ["Mg", 0.8734, 0.3946, 0.8021], ["O", 0.4067, 0.7927, 0.874], ["O", 0.5064, 0.2334, 0.9167], ["O", 0.8051, 0.7472, 0.9165], ["O", 0.0375, 0.0817, 0.8209], ["O", 0.3318, 0.3735, 0.8049], ["O", 0.9785, 0.2101, 0.5313], ["Mg", 0.2167, 0.1735, 0.5833], ["O", 0.4629, 0.0299, 0.6479], ["Mg", 0.3307, 0.4611, 0.7544], ["O", 0.167, 0.2401, 0.8413], ["O", 0.4099, 0.3365, 0.9859], ["Mg", 0.7705, 0.1986, 0.8663], ["O", 0.5997, 0.7103, 0.8124], ["Mg", 0.0858, 0.743, 0.7138], ["O", 0.248, 0.1402, 0.5293], ["Mg", 0.2082, 0.4767, 0.513], ["Mg", 0.3915, 0.8674, 0.5255], ["Mg", 0.1196, 0.2585, 0.6601], ["O", 0.5315, 0.4841, 0.7584], ["Mg", 0.9569, 0.4841, 0.5809], ["O", 0.8468, 0.7248, 0.8192], ["O", 0.3033, 0.8924, 0.8109], ["O", 0.0862, 0.4034, 0.6873], ["O", 0.3274, 0.1408, 0.7827], ["O", 0.7313, 0.1225, 0.7713], ["Mg", 0.6427, 0.2142, 0.7417], ["O", 0.0956, 0.0477, 0.4769], ["O", 0.6517, 0.2008, 0.6158], ["O", 0.6895, 0.6605, 0.5739], ["O", 0.7334, 0.6552, 0.7445], ["O", 0.5515, 0.987, 0.9263], ["Mg", 0.8505, 0.3975, 0.9089], ["O", 0.2707, 0.42, 0.6376], ["O", 0.3594, 0.3706, 0.8879], ["O", 0.2482, 0.636, 0.511], ["O", 0.7411, 0.4748, 0.7916], ["O", 0.9159, 0.8977, 0.4733], ["O", 0.0405, 0.1224, 0.6726], ["O", 0.6146, 0.4247, 0.9243], ["O", 0.3733, 0.9513, 0.5717], ["O", 0.0902, 0.5435, 0.4712], ["O", 0.5419, 0.4534, 0.8463], ["O", 0.5966, 0.0641, 0.4778], ["Mg", 0.4006, 0.092, 0.5445], ["O", 0.0175, 0.7273, 0.5288], ["O", 0.8279, 0.5041, 0.6928], ["Mg", 0.6586, 0.9814, 0.667], ["Mg", 0.0091, 0.2285, 0.8441], ["O", 0.6475, 0.11, 0.8633], ["O", 0.3788, 0.3225, 0.7297], ["O", 0.8806, 0.4985, 0.9533], ["O", 0.7581, 0.7644, 0.5068], ["O", 0.2885, 0.9694, 0.9582], ["O", 0.9827, 0.5636, 0.626], ["O", 0.0313, 0.8502, 0.9567], ["O", 0.3858, 0.9904, 0.4906], ["Mg", 0.5379, 0.5447, 0.944], ["O", 0.8796, 0.1008, 0.6012], ["Mg", 0.73, 0.5138, 0.5679], ["Mg", 0.9759, 0.231, 0.5874], ["Mg", 0.339, 0.3242, 0.6755], ["O", 0.2063, 0.5243, 0.8615], ["O", 0.1737, 0.4787, 0.7666], ["Mg", 0.1744, 0.3573, 0.8051], ["Mg", 0.2034, 0.5211, 0.6769], ["Mg", 0.5561, 0.7555, 0.8639], ["Mg", 0.7094, 0.0674, 0.5882], ["Mg", 0.1561, 0.6669, 0.8805], ["Mg", 0.7243, 0.5681, 0.6525], ["O", 0.5412, 0.5497, 0.5056], ["Mg", 0.1699, 0.859, 0.9339], ["O", 0.4751, 0.7788, 0.9617], ["O", 0.1365, 0.2419, 0.7553], ["O", 0.0127, 0.8422, 0.7903], ["O", 0.7843, 0.2593, 0.9161], ["O", 0.4733, 0.254, 0.5244], ["Mg", 0.1691, 0.7245, 0.5457], ["O", 0.6094, 0.1084, 0.7033], ["O", 0.1469, 0.6722, 0.6707], ["Mg", 0.0565, 0.127, 0.7269], ["O", 0.7166, 0.4518, 0.6172], ["O", 0.1763, 0.9542, 0.8892], ["O", 0.8425, 0.8221, 0.5803], ["Mg", 0.4694, 0.6261, 0.6869], ["O", 0.147, 0.0174, 0.7535], ["O", 0.9264, 0.0726, 0.7472], ["O", 0.3917, 0.9673, 0.7297], ["Mg", 0.3739, 0.3588, 0.6014], ["O", 0.8668, 0.5455, 0.5419], ["Mg", 0.0524, 0.7079, 0.6267], ["O", 0.6532, 0.9345, 0.614], ["O", 0.9972, 0.1441, 0.8945]]}, "structure_after_r2scan": {"lattice_angstrom": [[12.697, 0.0, 0.0], [0.0, 12.697, 0.0], [0.0, 0.0, 35.423]], "sites_fractional": [["Ga", 0.9908, 0.9856, 0.4413], ["In", 0.281, 0.3139, 0.4428], ["Ga", 0.996, 0.4678, 0.4368], ["In", 0.1962, 0.6704, 0.4562], ["Ga", 0.4699, 0.0115, 0.4495], ["In", 0.782, 0.2938, 0.4449], ["Ga", 0.4787, 0.515, 0.4556], ["In", 0.7894, 0.7817, 0.4474], ["Sb", 0.1198, 0.3663, 0.3923], ["Sb", 0.3745, 0.1412, 0.403], ["Sb", 0.116, 0.8477, 0.4057], ["Sb", 0.3782, 0.6388, 0.4071], ["Sb", 0.6065, 0.3835, 0.4077], ["Sb", 0.8773, 0.1272, 0.4031], ["Sb", 0.6067, 0.8734, 0.4091], ["Sb", 0.8825, 0.6233, 0.4027], ["Ga", 0.9929, 0.2392, 0.3554], ["In", 0.2452, 0.9941, 0.3618], ["Ga", 0.9969, 0.7441, 0.3571], ["In", 0.2581, 0.5092, 0.3578], ["Ga", 0.5046, 0.2527, 0.3589], ["In", 0.7398, 0.9946, 0.3608], ["Ga", 0.5037, 0.7537, 0.3593], ["In", 0.7434, 0.4983, 0.3598], ["Sb", 0.1164, 0.125, 0.3136], ["Sb", 0.3836, 0.375, 0.3136], ["Sb", 0.1164, 0.625, 0.3136], ["Sb", 0.3836, 0.875, 0.3136], ["Sb", 0.6164, 0.125, 0.3136], ["Sb", 0.8836, 0.375, 0.3136], ["Sb", 0.6164, 0.625, 0.3136], ["Sb", 0.8836, 0.875, 0.3136], ["Ga", 0.0, 0.0, 0.2688], ["In", 0.25, 0.25, 0.2688], ["Ga", 0.0, 0.5, 0.2688], ["In", 0.25, 0.75, 0.2688], ["Ga", 0.5, 0.0, 0.2688], ["In", 0.75, 0.25, 0.2688], ["Ga", 0.5, 0.5, 0.2688], ["In", 0.75, 0.75, 0.2688], ["Sb", 0.1164, 0.375, 0.224], ["Sb", 0.3836, 0.125, 0.224], ["Sb", 0.1164, 0.875, 0.224], ["Sb", 0.3836, 0.625, 0.224], ["Sb", 0.6164, 0.375, 0.224], ["Sb", 0.8836, 0.125, 0.224], ["Sb", 0.6164, 0.875, 0.224], ["Sb", 0.8836, 0.625, 0.224], ["Ga", 0.0, 0.25, 0.1792], ["In", 0.25, 0.0, 0.1792], ["Ga", 0.0, 0.75, 0.1792], ["In", 0.25, 0.5, 0.1792], ["Ga", 0.5, 0.25, 0.1792], ["In", 0.75, 0.0, 0.1792], ["Ga", 0.5, 0.75, 0.1792], ["In", 0.75, 0.5, 0.1792], ["Sb", 0.1164, 0.125, 0.1344], ["Sb", 0.3836, 0.375, 0.1344], ["Sb", 0.1164, 0.625, 0.1344], ["Sb", 0.3836, 0.875, 0.1344], ["Sb", 0.6164, 0.125, 0.1344], ["Sb", 0.8836, 0.375, 0.1344], ["Sb", 0.6164, 0.625, 0.1344], ["Sb", 0.8836, 0.875, 0.1344], ["Ga", 0.9945, 0.006, 0.0917], ["In", 0.2459, 0.2526, 0.0899], ["Ga", 0.0015, 0.4999, 0.0895], ["In", 0.2518, 0.7471, 0.0885], ["Ga", 0.5025, 0.995, 0.0899], ["In", 0.7462, 0.2545, 0.0886], ["Ga", 0.5026, 0.501, 0.0903], ["In", 0.752, 0.7501, 0.0873], ["Sb", 0.1268, 0.3888, 0.0433], ["Sb", 0.3952, 0.1331, 0.0484], ["Sb", 0.1113, 0.8836, 0.0474], ["Sb", 0.3813, 0.6111, 0.0426], ["Sb", 0.6311, 0.3971, 0.0444], ["Sb", 0.867, 0.1118, 0.044], ["Sb", 0.6151, 0.8749, 0.0404], ["Sb", 0.8994, 0.6356, 0.0432], ["Ga", 0.9978, 0.2469, 0.0147], ["In", 0.2647, 0.9969, 0.0097], ["Ga", 0.9737, 0.7986, 0.9997], ["In", 0.2995, 0.4686, 0.9873], ["Ga", 0.5121, 0.2643, 0.0064], ["In", 0.7505, 0.9839, 0.9887], ["Ga", 0.5281, 0.7093, 0.0024], ["In", 0.7668, 0.5236, 0.9946], ["Mg", 0.6424, 0.5038, 0.874], ["O", 0.8955, 0.3161, 0.7473], ["O", 0.5324, 0.9765, 0.7865], ["Mg", 0.4032, 0.254, 0.7784], ["O", 0.1767, 0.0251, 0.6073], ["Mg", 0.8265, 0.6409, 0.7013], ["O", 0.2335, 0.7009, 0.9175], ["Mg", 0.309, 0.915, 0.8602], ["O", 0.7351, 0.266, 0.5], ["Mg", 0.4909, 0.9573, 0.5962], ["Mg", 0.9176, 0.924, 0.5929], ["Mg", 0.4971, 0.35, 0.8844], ["Mg", 0.8918, 0.8478, 0.9287], ["O", 0.7575, 0.7118, 0.6565], ["Mg", 0.3205, 0.7303, 0.8239], ["O", 0.2965, 0.4052, 0.5519], ["Mg", 0.8616, 0.7774, 0.7667], ["Mg", 0.7648, 0.2957, 0.6132], ["Mg", 0.8797, 0.0791, 0.5365], ["Mg", 0.5999, 0.9681, 0.518], ["O", 0.3575, 0.2036, 0.582], ["Mg", 0.9922, 0.5619, 0.5126], ["O", 0.8008, 0.9828, 0.6783], ["Mg", 0.1552, 0.8254, 0.7882], ["Mg", 0.3848, 0.6867, 0.917], ["O", 0.1577, 0.7068, 0.8251], ["O", 0.7333, 0.8648, 0.7587], ["O", 0.7927, 0.4914, 0.8732], ["Mg", 0.4526, 0.4257, 0.5272], ["Mg", 0.3643, 0.462, 0.8359], ["O", 0.5096, 0.3904, 0.5778], ["Mg", 0.2342, 0.7631, 0.6464], ["Mg", 0.2885, 0.0436, 0.6486], ["Mg", 0.8199, 0.8817, 0.5255], ["Mg", 0.6081, 0.1023, 0.8037], ["O", 0.6279, 0.6154, 0.9773], ["O", 0.6563, 0.3395, 0.7146], ["Mg", 0.7041, 0.7763, 0.6057], ["Mg", 0.048, 0.368, 0.7389], ["Mg", 0.999, 0.9727, 0.7803], ["O", 0.5325, 0.8273, 0.5202], ["O", 0.5696, 0.6299, 0.8973], ["Mg", 0.8772, 0.1119, 0.6554], ["Mg", 0.797, 0.7894, 0.8609], ["O", 0.001, 0.6158, 0.8749], ["Mg", 0.8057, 0.3365, 0.703], ["O", 0.1859, 0.8594, 0.5207], ["Mg", 0.2319, 0.9173, 0.7222], ["Mg", 0.281, 0.218, 0.8649], ["Mg", 0.2508, 0.0452, 0.9146], ["O", 0.9835, 0.8573, 0.6377], ["O", 0.2001, 0.77, 0.7392], ["Mg", 0.8717, 0.3244, 0.5198], ["Mg", 0.9858, 0.7378, 0.8352], ["Mg", 0.311, 0.265, 0.5269], ["Mg", 0.1666, 0.4046, 0.5873], ["Mg", 0.6074, 0.6946, 0.5213], ["Mg", 0.508, 0.3902, 0.7049], ["O", 0.1922, 0.3071, 0.4916], ["O", 0.3472, 0.593, 0.7996], ["O", 0.8616, 0.238, 0.8248], ["O", 0.48, 0.6947, 0.731], ["O", 0.3277, 0.5392, 0.7037], ["Mg", 0.261, 0.4707, 0.9071], ["O", 0.0018, 0.3656, 0.8993], ["Mg", 0.323, 0.692, 0.7215], ["Mg", 0.029, 0.8555, 0.5092], ["O", 0.9238, 0.7506, 0.7142], ["O", 0.6202, 0.1983, 0.984], ["Mg", 0.3757, 0.9843, 0.781], ["O", 0.352, 0.0645, 0.8716], ["Mg", 0.2178, 0.9937, 0.4942], ["Mg", 0.7266, 0.6161, 0.797], ["Mg", 0.6254, 0.7598, 0.7271], ["O", 0.5771, 0.8762, 0.6966], ["Mg", 0.2625, 0.1864, 0.7299], ["O", 0.9595, 0.9514, 0.5416], ["Mg", 0.5245, 0.1609, 0.6523], ["Mg", 0.5673, 0.4081, 0.6279], ["Mg", 0.0376, 0.4667, 0.8597], ["Mg", 0.2106, 0.9028, 0.5761], ["O", 0.3814, 0.5365, 0.9382], ["O", 0.1746, 0.4351, 0.9506], ["O", 0.4675, 0.3103, 0.653], ["O", 0.9329, 0.8596, 0.8731], ["O", 0.536, 0.0668, 0.557], ["O", 0.0786, 0.4798, 0.5495], ["Mg", 0.4495, 0.9058, 0.9472], ["Mg", 0.1652, 0.1145, 0.7954], ["Mg", 0.4302, 0.8782, 0.679], ["Mg", 0.1843, 0.5642, 0.8016], ["Mg", 0.8317, 0.6833, 0.5463], ["O", 0.5696, 0.5157, 0.6697], ["Mg", 0.1004, 0.1818, 0.5007], ["Mg", 0.5177, 0.226, 0.5714], ["Mg", 0.5302, 0.9884, 0.7301], ["O", 0.1655, 0.7599, 0.596], ["O", 0.7418, 0.0108, 0.5336], ["O", 0.1059, 0.2617, 0.6006], ["Mg", 0.856, 0.1817, 0.7727], ["Mg", 0.7807, 0.9993, 0.735], ["Mg", 0.0852, 0.9731, 0.6482], ["O", 0.2157, 0.9103, 0.6685], ["O", 0.0181, 0.4124, 0.8099], ["Mg", 0.6784, 0.9768, 0.8926], ["O", 0.6611, 0.8565, 0.8573], ["Mg", 0.6328, 0.8602, 0.8013], ["Mg", 0.0322, 0.9808, 0.8714], ["O", 0.9066, 0.3888, 0.4671], ["O", 0.3718, 0.7391, 0.667], ["O", 0.5519, 0.2396, 0.7859], ["O", 0.2445, 0.1793, 0.6745], ["O", 0.2296, 0.1917, 0.922], ["Mg", 0.5968, 0.1994, 0.496], ["Mg", 0.8613, 0.8374, 0.6712], ["O", 0.8442, 0.848, 0.9857], ["Mg", 0.3598, 0.2661, 0.9345], ["Mg", 0.8805, 0.1427, 0.9312], ["Mg", 0.6784, 0.4908, 0.7334], ["Mg", 0.5889, 0.3907, 0.7946], ["O", 0.9865, 0.2529, 0.9641], ["O", 0.3669, 0.4311, 0.4722], ["Mg", 0.6494, 0.7148, 0.9332], ["O", 0.8599, 0.2726, 0.6567], ["Mg", 0.491, 0.6114, 0.7761], ["Mg", 0.0831, 0.2372, 0.9175], ["O", 0.8728, 0.3359, 0.5758], ["O", 0.7975, 0.0041, 0.932], ["Mg", 0.4995, 0.0877, 0.8871], ["Mg", 0.942, 0.4428, 0.6594], ["Mg", 0.0203, 0.4213, 0.951], ["Mg", 0.869, 0.5974, 0.9026], ["Mg", 0.6342, 0.2589, 0.935], ["Mg", 0.8679, 0.3868, 0.7989], ["O", 0.3998, 0.7791, 0.8693], ["O", 0.4955, 0.22, 0.912], ["O", 0.7908, 0.7295, 0.9135], ["O", 0.0404, 0.0524, 0.8227], ["O", 0.3183, 0.3608, 0.8005], ["O", 0.9679, 0.1997, 0.527], ["Mg", 0.2069, 0.1545, 0.5831], ["O", 0.4403, 0.0159, 0.6443], ["Mg", 0.3229, 0.4498, 0.7506], ["O", 0.153, 0.2282, 0.8373], ["O", 0.3984, 0.332, 0.982], ["Mg", 0.7577, 0.1955, 0.8601], ["O", 0.5892, 0.6985, 0.8075], ["Mg", 0.0741, 0.7286, 0.7123], ["O", 0.2337, 0.12, 0.5281], ["Mg", 0.2042, 0.4702, 0.5111], ["Mg", 0.3836, 0.8487, 0.5207], ["Mg", 0.1038, 0.2446, 0.6572], ["O", 0.5202, 0.4723, 0.7539], ["Mg", 0.9421, 0.4738, 0.578], ["O", 0.8366, 0.707, 0.8168], ["O", 0.2921, 0.8786, 0.8076], ["O", 0.0719, 0.3891, 0.683], ["O", 0.317, 0.1275, 0.7789], ["O", 0.7191, 0.1149, 0.7655], ["Mg", 0.6276, 0.2048, 0.7361], ["O", 0.0899, 0.0478, 0.4714], ["O", 0.637, 0.1947, 0.6102], ["O", 0.6764, 0.6519, 0.57], ["O", 0.7227, 0.6423, 0.7412], ["O", 0.5501, 0.9787, 0.9207], ["Mg", 0.8431, 0.382, 0.9064], ["O", 0.2571, 0.4096, 0.6345], ["O", 0.3445, 0.3548, 0.8853], ["O", 0.244, 0.6313, 0.5094], ["O", 0.7289, 0.4601, 0.7887], ["O", 0.9068, 0.8894, 0.4693], ["O", 0.0275, 0.1068, 0.6701], ["O", 0.6052, 0.4091, 0.9188], ["O", 0.3611, 0.9277, 0.5673], ["O", 0.0885, 0.5398, 0.4685], ["O", 0.5262, 0.4413, 0.8422], ["O", 0.582, 0.0626, 0.4744], ["Mg", 0.3839, 0.0689, 0.5423], ["O", 0.0015, 0.7096, 0.5262], ["O", 0.8154, 0.4922, 0.6891], ["Mg", 0.6504, 0.9724, 0.6647], ["Mg", 0.003, 0.1919, 0.8446], ["O", 0.6417, 0.099, 0.8579], ["O", 0.3691, 0.3089, 0.7254], ["O", 0.873, 0.488, 0.9501], ["O", 0.7521, 0.7516, 0.5026], ["O", 0.2992, 0.9432, 0.9558], ["O", 0.9664, 0.5543, 0.6227], ["O", 0.0324, 0.8159, 0.9534], ["O", 0.3713, 0.9748, 0.4865], ["Mg", 0.5342, 0.527, 0.941], ["O", 0.8687, 0.0896, 0.5976], ["Mg", 0.7089, 0.5041, 0.5631], ["Mg", 0.967, 0.2187, 0.5834], ["Mg", 0.3239, 0.3123, 0.6718], ["O", 0.2019, 0.5108, 0.8577], ["O", 0.1666, 0.4658, 0.759], ["Mg", 0.1613, 0.342, 0.7995], ["Mg", 0.1912, 0.5075, 0.675], ["Mg", 0.5484, 0.7416, 0.8588], ["Mg", 0.6911, 0.0587, 0.5844], ["Mg", 0.1491, 0.6505, 0.8773], ["Mg", 0.7133, 0.5563, 0.6486], ["O", 0.539, 0.5482, 0.5014], ["Mg", 0.1717, 0.831, 0.9321], ["O", 0.4893, 0.7614, 0.955], ["O", 0.1231, 0.2282, 0.7526], ["O", 0.0008, 0.8243, 0.7874], ["O", 0.7763, 0.2433, 0.9112], ["O", 0.4685, 0.2602, 0.5164], ["Mg", 0.1532, 0.7084, 0.5441], ["O", 0.5911, 0.1005, 0.6975], ["O", 0.1325, 0.6579, 0.6688], ["Mg", 0.0461, 0.1094, 0.7246], ["O", 0.7101, 0.4412, 0.6127], ["O", 0.1739, 0.9324, 0.8901], ["O", 0.8265, 0.812, 0.5763], ["Mg", 0.4585, 0.6136, 0.6824], ["O", 0.135, 0.0007, 0.7521], ["O", 0.918, 0.06, 0.7478], ["O", 0.3788, 0.9541, 0.7258], ["Mg", 0.3695, 0.3588, 0.5993], ["O", 0.8513, 0.5302, 0.538], ["Mg", 0.0364, 0.6962, 0.625], ["O", 0.6392, 0.9254, 0.6117], ["O", 0.9954, 0.1222, 0.8962]]}, "definitions": "The barrier for holes is the channel's valence edge less the insulator's, and that for electrons is the insulator's conduction edge less the channel's. By our own rule, the glass's valence edge passes over one filled level for every 20 anions, which in oxides usually puts it 0.2 to 0.7 eV under the highest, and with nitrogen can put it further. Its conduction edge passes over up to as many empty levels that are spread over fewer than ten atoms.", "notes_on_the_results": {"caveats": ["The channel has next to no gap in this calculation, and any that the real one has would lower the barrier for electrons."]}, "run_times": ["r²SCAN and HSE06 on the channel's crystal in our DFT code (8 atoms): 296 s on 16 vCPUs (Intel Xeon).", "melt, quench and vibrations of the glass with PET-MAD, 6 runs (132 atoms): 2,167 to 2,276 s each on 4 vCPUs (AMD EPYC).", "r²SCAN relaxation of the glass in our DFT code, 6 runs (132 atoms): 111 to 925 s each on 16 vCPUs (AMD EPYC, Intel Xeon).", "levels of the glass in our DFT code, once with HSE06 and twice with dielectric-dependent PBE0, 6 runs (132 atoms): 323 to 548 s each on 16 vCPUs (AMD EPYC).", "melt and quench of the insulator on the channel with PET-MAD, 10 runs (314 atoms): 749 to 1,890 s each on 16 vCPUs (AMD EPYC, Intel Xeon).", "r²SCAN relaxation of the stack in our DFT code, 10 runs (314 atoms): 381 to 1,408 s each on 16 vCPUs (AMD EPYC, Intel Xeon)."]}